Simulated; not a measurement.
{"series": "the bonds between two cations or two anions in one stack, in a stack of SiO₂ on the polar faces of 4H-SiC (model 4)", "what_changes": "its site", "about": "These values are gathered from the members' own records, and the series may have further members that aren't given here. A pair of members is compared in the methods that have both. The methods disagree on it if two put it in opposite orders, each by more than any stated margin, and it's otherwise too close to tell if one is within that margin. Signs are counted likewise. A percentage is null where the mean size is within the margin. Agreement between methods doesn't show that they're right.", "quantities": [{"quantity": "the level 0/−1, in eV over the valence edge of 4H-SiC", "methods_and_checks": ["Plane-wave PAW DFT, with waves that fade out about a cutoff of 510 eV and end at 561, the one k-point (¼, ¼, ¼) and 0.01 eV of Gaussian smearing. The meta-GGA r²SCAN and the screened hybrid HSE06 each relaxed all the atoms, at a fixed lattice. Each cell is a periodic stack of 200 to 350 atoms or so, and a charge's images are corrected for in a model of layered dielectrics. Each charge has the lowest form that a search found near that site with the charge kept at the defect. Where a level lies outside the stack's gap, one of its charges is only metastable, and may lie several eV over a form that gives its carrier to the bands. A layer's band edges are calculated apart, in the same functional on a k-mesh, and lined up by the potential at its inner atoms. They are the bulk material's, and lack a thin layer's confinement, though a monolayer's are those of the lone sheet. A crystal's have r²SCAN's shift from spin–orbit coupling, which nothing else has, and a glass's lie in the tails of its bands. Against 10 measured levels of dangling bonds at Si and SiC under SiO₂, HSE06 was 0.58 eV off on average (28% of the gap). That failed our check, as it did no better between like cases than predicting no change. On Si its +1/0 levels were on average 0.31 eV too low (28%), and its 0/−1 levels 0.13 eV too high (12%). On SiC those of a C adatom over a second-layer C, which may not be the measured centre, were 2.01 eV too high (62%). On the hollow site, which was tried afterwards, its +1/0 level was 0.43 eV too low (13%), and its 0/−1 level 0.92 eV too high (28%). Against 46 measured levels of main-group defects in bulk crystals, placed in the middle of such stacks' channels, HSE06 gave a value for 43, and was 0.13 eV off on average (7% of the gap). That missed our marks, but beat predicting no change between like cases. Against 24 measured levels of transition metals placed likewise, HSE06 was 0.18 eV off on average (13% of the gap). That passed our check. Against 9 measured levels in insulators, which are less surely assigned, HSE06 gave a value for 7, and was 0.54 eV off on average (8% of the insulator's calculated gap), mostly too low. That missed our marks, but beat predicting no change between like cases. Against 36 measured valence offsets at insulators, HSE06 was 0.73 eV off on average (36% of their size), mostly too low. That missed our marks, but beat predicting no change between like cases. HSE06's isotropic hyperfine couplings were a median of 22% from 9 measured ones. That missed our marks, but beat predicting no change between like cases."], "members": [{"member": "one of the stack's own C–C bonds, 1.1 Å into the 4H-SiC from interface 1, the Si face, (0001), of 4H-SiC under SiO₂ (at C153)", "note": "In HSE06 these two charges are never the lowest together.", "HSE06": 4.35, "HISS": 4.67, "TASK": 3.89, "r²SCAN": 3.75}, {"member": "one of the stack's own C–C bonds, 1.1 Å into the 4H-SiC from interface 1, the Si face, (0001), of 4H-SiC under SiO₂ (at C155)", "note": "In HSE06 these two charges are never the lowest together. In HSE06's charge +2 and +1 one of the stack's own H atoms has left its bond (C169–H183), which makes another defect. Its energy and levels include that reaction.", "HSE06": 4.35, "HISS": 4.68, "TASK": 3.89, "r²SCAN": 3.75}], "agreement": {"margin": 0.05, "HISS against HSE06": {"on_each_member's_sign": {"agree": 2, "disagree": 0}, "on_each_pair's_order": {"agree": 0, "disagree": 0, "too_close_to_tell": 1}, "mean_difference": 0.325, "mean_absolute_difference_as_percent_of_the_mean_size": 7.5, "mean_absolute_difference_in_changes_between_members_as_percent_of_their_mean_size": null}, "TASK against HSE06": {"on_each_member's_sign": {"agree": 2, "disagree": 0}, "on_each_pair's_order": {"agree": 0, "disagree": 0, "too_close_to_tell": 1}, "mean_difference": -0.46, "mean_absolute_difference_as_percent_of_the_mean_size": 10.6, "mean_absolute_difference_in_changes_between_members_as_percent_of_their_mean_size": null}, "r²SCAN against HSE06": {"on_each_member's_sign": {"agree": 2, "disagree": 0}, "on_each_pair's_order": {"agree": 0, "disagree": 0, "too_close_to_tell": 1}, "mean_difference": -0.6, "mean_absolute_difference_as_percent_of_the_mean_size": 13.8, "mean_absolute_difference_in_changes_between_members_as_percent_of_their_mean_size": null}}}, {"quantity": "the level 0/−2, in eV over the valence edge of 4H-SiC", "methods_and_checks": ["Plane-wave PAW DFT, with waves that fade out about a cutoff of 510 eV and end at 561, the one k-point (¼, ¼, ¼) and 0.01 eV of Gaussian smearing. The meta-GGA r²SCAN and the screened hybrid HSE06 each relaxed all the atoms, at a fixed lattice. Each cell is a periodic stack of 200 to 350 atoms or so, and a charge's images are corrected for in a model of layered dielectrics. Each charge has the lowest form that a search found near that site with the charge kept at the defect. Where a level lies outside the stack's gap, one of its charges is only metastable, and may lie several eV over a form that gives its carrier to the bands. A layer's band edges are calculated apart, in the same functional on a k-mesh, and lined up by the potential at its inner atoms. They are the bulk material's, and lack a thin layer's confinement, though a monolayer's are those of the lone sheet. A crystal's have r²SCAN's shift from spin–orbit coupling, which nothing else has, and a glass's lie in the tails of its bands. Against 10 measured levels of dangling bonds at Si and SiC under SiO₂, HSE06 was 0.58 eV off on average (28% of the gap). That failed our check, as it did no better between like cases than predicting no change. On Si its +1/0 levels were on average 0.31 eV too low (28%), and its 0/−1 levels 0.13 eV too high (12%). On SiC those of a C adatom over a second-layer C, which may not be the measured centre, were 2.01 eV too high (62%). On the hollow site, which was tried afterwards, its +1/0 level was 0.43 eV too low (13%), and its 0/−1 level 0.92 eV too high (28%). Against 46 measured levels of main-group defects in bulk crystals, placed in the middle of such stacks' channels, HSE06 gave a value for 43, and was 0.13 eV off on average (7% of the gap). That missed our marks, but beat predicting no change between like cases. Against 24 measured levels of transition metals placed likewise, HSE06 was 0.18 eV off on average (13% of the gap). That passed our check. Against 9 measured levels in insulators, which are less surely assigned, HSE06 gave a value for 7, and was 0.54 eV off on average (8% of the insulator's calculated gap), mostly too low. That missed our marks, but beat predicting no change between like cases. Against 36 measured valence offsets at insulators, HSE06 was 0.73 eV off on average (36% of their size), mostly too low. That missed our marks, but beat predicting no change between like cases. HSE06's isotropic hyperfine couplings were a median of 22% from 9 measured ones. That missed our marks, but beat predicting no change between like cases."], "members": [{"member": "one of the stack's own C–C bonds, 1.1 Å into the 4H-SiC from interface 1, the Si face, (0001), of 4H-SiC under SiO₂ (at C153)", "HSE06": 4.03, "HISS": 4.44, "TASK": 3.61}, {"member": "one of the stack's own C–C bonds, 1.1 Å into the 4H-SiC from interface 1, the Si face, (0001), of 4H-SiC under SiO₂ (at C155)", "note": "In HSE06's charge +2 and +1 one of the stack's own H atoms has left its bond (C169–H183), which makes another defect. Its energy and levels include that reaction.", "HSE06": 4.03, "HISS": 4.43, "TASK": 3.61}], "agreement": {"margin": 0.05, "HISS against HSE06": {"on_each_member's_sign": {"agree": 2, "disagree": 0}, "on_each_pair's_order": {"agree": 0, "disagree": 0, "too_close_to_tell": 1}, "mean_difference": 0.405, "mean_absolute_difference_as_percent_of_the_mean_size": 10.0, "mean_absolute_difference_in_changes_between_members_as_percent_of_their_mean_size": null}, "TASK against HSE06": {"on_each_member's_sign": {"agree": 2, "disagree": 0}, "on_each_pair's_order": {"agree": 0, "disagree": 0, "too_close_to_tell": 1}, "mean_difference": -0.42, "mean_absolute_difference_as_percent_of_the_mean_size": 10.4, "mean_absolute_difference_in_changes_between_members_as_percent_of_their_mean_size": null}}}, {"quantity": "the level −1/−2, in eV over the valence edge of 4H-SiC", "methods_and_checks": ["Plane-wave PAW DFT, with waves that fade out about a cutoff of 510 eV and end at 561, the one k-point (¼, ¼, ¼) and 0.01 eV of Gaussian smearing. The meta-GGA r²SCAN and the screened hybrid HSE06 each relaxed all the atoms, at a fixed lattice. Each cell is a periodic stack of 200 to 350 atoms or so, and a charge's images are corrected for in a model of layered dielectrics. Each charge has the lowest form that a search found near that site with the charge kept at the defect. Where a level lies outside the stack's gap, one of its charges is only metastable, and may lie several eV over a form that gives its carrier to the bands. A layer's band edges are calculated apart, in the same functional on a k-mesh, and lined up by the potential at its inner atoms. They are the bulk material's, and lack a thin layer's confinement, though a monolayer's are those of the lone sheet. A crystal's have r²SCAN's shift from spin–orbit coupling, which nothing else has, and a glass's lie in the tails of its bands. Against 10 measured levels of dangling bonds at Si and SiC under SiO₂, HSE06 was 0.58 eV off on average (28% of the gap). That failed our check, as it did no better between like cases than predicting no change. On Si its +1/0 levels were on average 0.31 eV too low (28%), and its 0/−1 levels 0.13 eV too high (12%). On SiC those of a C adatom over a second-layer C, which may not be the measured centre, were 2.01 eV too high (62%). On the hollow site, which was tried afterwards, its +1/0 level was 0.43 eV too low (13%), and its 0/−1 level 0.92 eV too high (28%). Against 46 measured levels of main-group defects in bulk crystals, placed in the middle of such stacks' channels, HSE06 gave a value for 43, and was 0.13 eV off on average (7% of the gap). That missed our marks, but beat predicting no change between like cases. Against 24 measured levels of transition metals placed likewise, HSE06 was 0.18 eV off on average (13% of the gap). That passed our check. Against 9 measured levels in insulators, which are less surely assigned, HSE06 gave a value for 7, and was 0.54 eV off on average (8% of the insulator's calculated gap), mostly too low. That missed our marks, but beat predicting no change between like cases. Against 36 measured valence offsets at insulators, HSE06 was 0.73 eV off on average (36% of their size), mostly too low. That missed our marks, but beat predicting no change between like cases. HSE06's isotropic hyperfine couplings were a median of 22% from 9 measured ones. That missed our marks, but beat predicting no change between like cases."], "members": [{"member": "one of the stack's own C–C bonds, 1.1 Å into the 4H-SiC from interface 1, the Si face, (0001), of 4H-SiC under SiO₂ (at C153)", "note": "In HSE06 these two charges are never the lowest together.", "HSE06": 3.71, "HISS": 4.2, "TASK": 3.32}, {"member": "one of the stack's own C–C bonds, 1.1 Å into the 4H-SiC from interface 1, the Si face, (0001), of 4H-SiC under SiO₂ (at C155)", "note": "In HSE06 these two charges are never the lowest together. In HSE06's charge +2 and +1 one of the stack's own H atoms has left its bond (C169–H183), which makes another defect. Its energy and levels include that reaction.", "HSE06": 3.71, "HISS": 4.19, "TASK": 3.33}], "agreement": {"margin": 0.05, "HISS against HSE06": {"on_each_member's_sign": {"agree": 2, "disagree": 0}, "on_each_pair's_order": {"agree": 0, "disagree": 0, "too_close_to_tell": 1}, "mean_difference": 0.485, "mean_absolute_difference_as_percent_of_the_mean_size": 13.1, "mean_absolute_difference_in_changes_between_members_as_percent_of_their_mean_size": null}, "TASK against HSE06": {"on_each_member's_sign": {"agree": 2, "disagree": 0}, "on_each_pair's_order": {"agree": 0, "disagree": 0, "too_close_to_tell": 1}, "mean_difference": -0.385, "mean_absolute_difference_as_percent_of_the_mean_size": 10.4, "mean_absolute_difference_in_changes_between_members_as_percent_of_their_mean_size": null}}}, {"quantity": "the formation energy of charge −1, in eV, with atoms exchanged with their elements and the Fermi level at the valence edge of 4H-SiC", "methods_and_checks": ["Plane-wave PAW DFT, with waves that fade out about a cutoff of 510 eV and end at 561, the one k-point (¼, ¼, ¼) and 0.01 eV of Gaussian smearing. The meta-GGA r²SCAN and the screened hybrid HSE06 each relaxed all the atoms, at a fixed lattice. Each cell is a periodic stack of 200 to 350 atoms or so, and a charge's images are corrected for in a model of layered dielectrics. Each charge has the lowest form that a search found near that site with the charge kept at the defect. Where a level lies outside the stack's gap, one of its charges is only metastable, and may lie several eV over a form that gives its carrier to the bands. A layer's band edges are calculated apart, in the same functional on a k-mesh, and lined up by the potential at its inner atoms. They are the bulk material's, and lack a thin layer's confinement, though a monolayer's are those of the lone sheet. A crystal's have r²SCAN's shift from spin–orbit coupling, which nothing else has, and a glass's lie in the tails of its bands. Against 10 measured levels of dangling bonds at Si and SiC under SiO₂, HSE06 was 0.58 eV off on average (28% of the gap). That failed our check, as it did no better between like cases than predicting no change. On Si its +1/0 levels were on average 0.31 eV too low (28%), and its 0/−1 levels 0.13 eV too high (12%). On SiC those of a C adatom over a second-layer C, which may not be the measured centre, were 2.01 eV too high (62%). On the hollow site, which was tried afterwards, its +1/0 level was 0.43 eV too low (13%), and its 0/−1 level 0.92 eV too high (28%). Against 46 measured levels of main-group defects in bulk crystals, placed in the middle of such stacks' channels, HSE06 gave a value for 43, and was 0.13 eV off on average (7% of the gap). That missed our marks, but beat predicting no change between like cases. Against 24 measured levels of transition metals placed likewise, HSE06 was 0.18 eV off on average (13% of the gap). That passed our check. Against 9 measured levels in insulators, which are less surely assigned, HSE06 gave a value for 7, and was 0.54 eV off on average (8% of the insulator's calculated gap), mostly too low. That missed our marks, but beat predicting no change between like cases. Against 36 measured valence offsets at insulators, HSE06 was 0.73 eV off on average (36% of their size), mostly too low. That missed our marks, but beat predicting no change between like cases. HSE06's isotropic hyperfine couplings were a median of 22% from 9 measured ones. That missed our marks, but beat predicting no change between like cases."], "members": [{"member": "one of the stack's own C–C bonds, 1.1 Å into the 4H-SiC from interface 1, the Si face, (0001), of 4H-SiC under SiO₂ (at C153)", "HSE06": 4.35, "HISS": 4.68, "r²SCAN": 3.75}, {"member": "one of the stack's own C–C bonds, 1.1 Å into the 4H-SiC from interface 1, the Si face, (0001), of 4H-SiC under SiO₂ (at C155)", "note": "In HSE06's charge +2 and +1 one of the stack's own H atoms has left its bond (C169–H183), which makes another defect. Its energy and levels include that reaction.", "HSE06": 4.35, "HISS": 4.68, "r²SCAN": 3.75}], "agreement": {"margin": 0.05, "all methods": {"on_each_member's_sign": {"agree": 2, "disagree": 0}, "on_each_pair's_order": {"agree": 0, "disagree": 0, "too_close_to_tell": 1}}, "HISS against HSE06": {"on_each_member's_sign": {"agree": 2, "disagree": 0}, "on_each_pair's_order": {"agree": 0, "disagree": 0, "too_close_to_tell": 1}, "mean_difference": 0.33, "mean_absolute_difference_as_percent_of_the_mean_size": 7.6, "mean_absolute_difference_in_changes_between_members_as_percent_of_their_mean_size": null}, "r²SCAN against HSE06": {"on_each_member's_sign": {"agree": 2, "disagree": 0}, "on_each_pair's_order": {"agree": 0, "disagree": 0, "too_close_to_tell": 1}, "mean_difference": -0.6, "mean_absolute_difference_as_percent_of_the_mean_size": 13.8, "mean_absolute_difference_in_changes_between_members_as_percent_of_their_mean_size": null}}}, {"quantity": "the formation energy of charge −2, in eV, with atoms exchanged with their elements and the Fermi level at the valence edge of 4H-SiC", "methods_and_checks": ["Plane-wave PAW DFT, with waves that fade out about a cutoff of 510 eV and end at 561, the one k-point (¼, ¼, ¼) and 0.01 eV of Gaussian smearing. The meta-GGA r²SCAN and the screened hybrid HSE06 each relaxed all the atoms, at a fixed lattice. Each cell is a periodic stack of 200 to 350 atoms or so, and a charge's images are corrected for in a model of layered dielectrics. Each charge has the lowest form that a search found near that site with the charge kept at the defect. Where a level lies outside the stack's gap, one of its charges is only metastable, and may lie several eV over a form that gives its carrier to the bands. A layer's band edges are calculated apart, in the same functional on a k-mesh, and lined up by the potential at its inner atoms. They are the bulk material's, and lack a thin layer's confinement, though a monolayer's are those of the lone sheet. A crystal's have r²SCAN's shift from spin–orbit coupling, which nothing else has, and a glass's lie in the tails of its bands. Against 10 measured levels of dangling bonds at Si and SiC under SiO₂, HSE06 was 0.58 eV off on average (28% of the gap). That failed our check, as it did no better between like cases than predicting no change. On Si its +1/0 levels were on average 0.31 eV too low (28%), and its 0/−1 levels 0.13 eV too high (12%). On SiC those of a C adatom over a second-layer C, which may not be the measured centre, were 2.01 eV too high (62%). On the hollow site, which was tried afterwards, its +1/0 level was 0.43 eV too low (13%), and its 0/−1 level 0.92 eV too high (28%). Against 46 measured levels of main-group defects in bulk crystals, placed in the middle of such stacks' channels, HSE06 gave a value for 43, and was 0.13 eV off on average (7% of the gap). That missed our marks, but beat predicting no change between like cases. Against 24 measured levels of transition metals placed likewise, HSE06 was 0.18 eV off on average (13% of the gap). That passed our check. Against 9 measured levels in insulators, which are less surely assigned, HSE06 gave a value for 7, and was 0.54 eV off on average (8% of the insulator's calculated gap), mostly too low. That missed our marks, but beat predicting no change between like cases. Against 36 measured valence offsets at insulators, HSE06 was 0.73 eV off on average (36% of their size), mostly too low. That missed our marks, but beat predicting no change between like cases. HSE06's isotropic hyperfine couplings were a median of 22% from 9 measured ones. That missed our marks, but beat predicting no change between like cases."], "members": [{"member": "one of the stack's own C–C bonds, 1.1 Å into the 4H-SiC from interface 1, the Si face, (0001), of 4H-SiC under SiO₂ (at C153)", "HSE06": 8.06, "HISS": 8.87}, {"member": "one of the stack's own C–C bonds, 1.1 Å into the 4H-SiC from interface 1, the Si face, (0001), of 4H-SiC under SiO₂ (at C155)", "note": "In HSE06's charge +2 and +1 one of the stack's own H atoms has left its bond (C169–H183), which makes another defect. Its energy and levels include that reaction.", "HSE06": 8.06, "HISS": 8.87}], "agreement": {"margin": 0.05, "HISS against HSE06": {"on_each_member's_sign": {"agree": 2, "disagree": 0}, "on_each_pair's_order": {"agree": 0, "disagree": 0, "too_close_to_tell": 1}, "mean_difference": 0.81, "mean_absolute_difference_as_percent_of_the_mean_size": 10.0, "mean_absolute_difference_in_changes_between_members_as_percent_of_their_mean_size": null}}}]}